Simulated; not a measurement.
{"formula": "LaUO2(CN2)", "space_group": "Cm", "property": "electric field gradients and quadrupole couplings", "method": {"name": "r²SCAN", "program": "dft", "known_error": "In our tests on 74 crystals, none a known magnet or with a U, 83 quadrupole couplings lay typically 10% from the measured ones, but small ones can be far off, and in four salts with nearly degenerate d orbitals Fe's Mössbauer splittings were mostly 1.6 to 3 times too large."}, "notes": ["The gradients are for atoms at rest. Vzz is the tensor's principal value of largest size. A coupling is the size of eQVzz/h, for the isotope's tabulated quadrupole moment Q (Stone, IAEA, INDC(NDS)-0833, 2021). A site's number counts its element's sites in the structure's order.", "Spin–orbit coupling is left out, which can move the gradients at and beside U. In our tests it moved some heavy elements' by next to nothing, and Bi's in Bi₂Se₃ by over half.", "The gradients are those of the magnetic state, whose order, uneven filling of the orbitals or slight distortion can give a site a gradient or an asymmetry that the structure's symmetry forbids. Where it makes a site's atoms differ, the largest is given. An NQR line leaves out the hyperfine field of that order, which would split it.", "The remaining notes are on the crystal's structure and ground state.", "A partly filled 5f shell has several states in r²SCAN, and a calculation can end in one that is up to 0.1 eV per atom above the lowest, with another gap and another ranking of the magnetic orders. An order of the 5f electrons can distort a crystal far more here than it really does: in our tests it strained a cubic one by 3.5%.", "The ground state's moments on uranium are the spins alone, without the orbital moments that spin–orbit coupling brings. The real moments on uranium, and their order, may be quite different, or they may vanish.", "r²SCAN puts the filled 5f levels of uranium too high and the empty ones too low, so the real gap may be much wider than r²SCAN's.", "With spin–orbit coupling a gap in r²SCAN is usually too narrow, so it needn't be nearer the real one than the gap without.", "r²SCAN can choose the wrong magnetic order, or give one to a crystal that really has none."], "structure": {"cell": {"a": 6.871, "b": 3.956, "c": 8.293, "beta": 92.4}, "sites": [["La", "2a", 0, 0, 0], ["U", "2a", 0.344, 0, 0.3628], ["C", "2a", 0.6837, 0, 0.6832], ["O", "2a", 0.0185, 0, 0.2945], ["O", "2a", 0.3375, 0, 0.0875], ["N", "2a", 0.6541, 0, 0.8288], ["N", "2a", 0.7137, 0, 0.5383]], "relaxed_in": "r²SCAN", "starting_structure": "a calculated one from the Open Quantum Materials Database"}, "values": {"sites": {"La": {"Vzz_1e21_V_per_m2": 8.4, "asymmetry": 0.11, "isotope": "139La", "quadrupole_coupling_size_MHz": 41.8, "highest_NQR_line_MHz": 8.95}, "U": {"Vzz_1e21_V_per_m2": null}, "C": {"Vzz_1e21_V_per_m2": -3.92, "asymmetry": 0.04}, "O1": {"Vzz_1e21_V_per_m2": -0.59, "asymmetry": 0.63, "isotope": "17O", "quadrupole_coupling_size_MHz": 0.366, "highest_NQR_line_MHz": 0.103}, "O2": {"Vzz_1e21_V_per_m2": -0.43, "asymmetry": 0.33, "isotope": "17O", "quadrupole_coupling_size_MHz": 0.269, "highest_NQR_line_MHz": 0.079}, "N1": {"Vzz_1e21_V_per_m2": 1.53, "asymmetry": 0.22, "Vzz_axis": "towards a neighbouring C", "isotope": "14N", "quadrupole_coupling_size_MHz": 0.759, "highest_NQR_line_MHz": 0.61}, "N2": {"Vzz_1e21_V_per_m2": 1.11, "asymmetry": 0.33, "Vzz_axis": "along c (towards a neighbouring C)", "isotope": "14N", "quadrupole_coupling_size_MHz": 0.551, "highest_NQR_line_MHz": 0.459}}}, "ground_state": {"method": "r²SCAN", "program": "dft", "energy_above_hull_meV_per_atom": 178, "magnetic_order": "antiferromagnetic"}, "notes_on_the_results": {"notes": ["In 10²¹ V/m², Vzz comes out as +19.7 (asymmetry 0.33) at U. That isn't given as a value, since the f shell may be partly filled, and this calculation can't be relied on for which of its orbitals are filled.", "By Löwdin's projections, N1's p orbital along the axis of Vzz holds 1.32 electrons, and the two across it 1.40 each on average; N2's p orbital along the axis of Vzz holds 1.32 electrons, and the two across it 1.39 each on average. These counts move charge from anions to cations, so they compare only between sites with like neighbours, and to about 0.03 electron. In our tests an imbalance of under 0.2 electron followed the gradient poorly.", "The remaining notes are on the crystal's structure and ground state.", "The crystal's relaxation began in space group P3m1 with 7 atoms in the primitive cell, and didn't keep that symmetry."]}, "run_times": {"this_property": ["r²SCAN single point with electric field gradients (14 atoms, 168 k-points, spin-polarised): 70 s on 16 vCPUs (Intel Xeon).", "r²SCAN single point (14 atoms, 168 k-points, spin-polarised): 50 s on 16 vCPUs (Intel Xeon).", "Together these used 32 vCPU-minutes."]}}